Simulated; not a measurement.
{"formula": "Li3Pb2NpS6", "space_group": "C2/m", "property": "orbital make-up of the electronic states", "method": {"name": "r²SCAN, with Löwdin's projections of the states", "program": "our DFT code", "known_error": "In our tests on 61 crystals, our DFT code and VASP agreed within 0.05 eV on a centre and 1 point on a share nine times in ten, but another choice of orbitals often changes a share by 10 to 60% of itself, and typically moves a centre by 0.1 eV, or by 0.3 for an early metal's d and 0.7 for a metal's p."}, "notes": ["Our DFT code projects the states on free atoms' orbitals, made orthogonal by Löwdin's method, and our own script averages over energy, so counts and shares are approximate.", "The remaining notes are on the crystal's structure and ground state.", "A partly filled 5f shell has several states in r²SCAN, and a calculation can end in one that is up to 0.1 eV per atom above the lowest, with another gap and another ranking of the magnetic orders.", "The ground state's moments on neptunium are the spins alone, without the orbital moments that spin–orbit coupling brings. The real moments on neptunium, and their order, may be quite different, or they may vanish.", "r²SCAN puts the filled 5f levels of neptunium too high and the empty ones too low, so the real gap may be much wider than r²SCAN's.", "With spin–orbit coupling a gap in r²SCAN is usually too narrow, so it needn't be nearer the real one than the gap without.", "r²SCAN can choose the wrong magnetic order, or give one to a crystal that really has none."], "values": {"filled_shells": null, "shares_of_the_band_edges_percent": null}, "structure": {"cell": {"a": 6.984, "b": 12.537, "c": 6.51, "beta": 109.23}, "sites": [["Li", "2a", 0, 0, 0], ["Li", "4g", 0, 0.3699, 0], ["Pb", "4h", 0, 0.1726, 0.5], ["Np", "2d", 0, 0.5, 0.5], ["S", "4i", 0.2626, 0, 0.7414], ["S", "8j", 0.2267, 0.3537, 0.7568]], "relaxed_in": "r²SCAN", "starting_structure": "a calculated one from the Alexandria database"}, "ground_state": {"method": "r²SCAN", "program": "our DFT code", "energy_above_hull_meV_per_atom": 50, "magnetic_order": "antiferromagnetic"}, "notes_on_the_results": {"notes": ["A run for this analysis departs from the ground state's: the energy differs by over 25 meV per atom and a moment differs by 2.58 μB. So one of the two isn't converged, or they are in different states. For that reason its figures, which follow, don't count as the crystal's values. Filled states per atom, of the shells that this analysis covers, with their centre, and in brackets their mean energies around the 10% and the 90% mark: Pb 6s, 1.9 electrons at −6.70 eV (−9.35 to −0.96); Pb 6p, 1.5 electrons at −4.27 eV (−12.08 to −1.93); Np 6d, 2.6 electrons at −4.83 eV (−12.27 to −1.48); Np 5f, 3.9 electrons at −0.95 eV (−2.24 to −0.04); S 3p, 4.7 electrons at −2.28 eV (−3.87 to −1.09). Energies are from the valence-band top, and states are counted down to −12 eV, or −17 for Pb 6s, Pb 6p, Np 6d and S 3p. A shell may have gaps between its marks, and a little weight in a distant band can pull either one far out. The d shell of Np is wide enough to take in part of its neighbours' states, so its count can be too high. In reality the 5f states of Np are much changed by spin–orbit coupling and by correlation, which are left out, so their figures are only a rough guide.", "A run for this analysis departs from the ground state's: the energy differs by over 25 meV per atom and a moment differs by 2.58 μB. So one of the two isn't converged, or they are in different states. For that reason its figures, which follow, don't count as the crystal's values. States within 0.3 eV of the valence-band top: 78% Np 5f, 17% S 3p, 2% Pb 6p and 1% Pb 6s. The highest filled state itself is 81% Np 5f and 17% S 3p. States within 0.3 eV of the conduction-band bottom: 87% Np 5f, 10% S 3p, 1% Pb 6p and 1% Pb 6s. The lowest empty state itself is 92% Np 5f, 4% S 3p and 3% Pb 6p. The analysis covers only Pb 6s, Pb 6p, Np 6d, Np 5f and S 3p, so any other shell, such as the s of Li and Np, counts among the other orbitals, however large its part. In reality the 5f states of Np are much changed by spin–orbit coupling and by correlation, which are left out, so their figures are only a rough guide."]}, "run_times": {"this_property": ["Our DFT code, r²SCAN single point with density of states, 2 runs (24 atoms, 500-point k-mesh for the density of states, spin-polarised): 3.1 min (196 k-points) and 6.7 min (75 k-points) on 16 vCPUs (Intel Xeon)."]}}